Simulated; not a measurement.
{"material": "amorphous Sr₀.₇Sc₀.₃O₁.₁₅ on 4H-SiC", "family": "amorphous insulators on GaN and silicon carbide", "design": {"channel": "4H-SiC", "host": "Sr", "guest": "Sc", "share": 0.3, "nitrogen": 0}, "what": "one periodic stack of amorphous Sr₀.₇Sc₀.₃O₁.₁₅ and 4H-SiC(0001), with two interfaces", "formula": "Sc14Sr32C120H24O65Si120", "method": "Quenched from the melt with the learned potential PET-MAD, and partly relaxed in r²SCAN with the channel's inner planes held. The barriers use this stack's line-up, HSE06 edges for the channel, and dielectric-dependent PBE0 edges for the vibrating glass. The channel is two mirrored halves, whose backs are capped with hydrogen and face each other across a gap.", "check_against_measurements": {"summary": "Barriers for holes were compared with 18 photoemission values from three groups, mostly of simple oxides on GaN. A change of insulator within one group's values was 0.63 eV off, against 1.03 eV for predicting no change, but among the metal oxides alone it was hardly better than predicting no change. Barriers for electrons failed the same check (1.6 eV off, no better than no change), and oxynitrides, the interface's own dipole and the other properties are unchecked.", "properties": {"barrier for holes": {"bar": "missed, with an error in a change of 0.63 eV, where 0.5 was allowed and predicting no change gives 1.03", "least_change_taken_as_resolved": "0.65 eV"}}, "failed": {"barrier for electrons": "an error in a change of 1.63 eV, against a bar of 0.50 and 1.60 for predicting no change"}}, "known_limit": "Against 12 measured cases on GaN and SiC, ten of this method's conduction edges were within about 0.8 eV, as often high as low. MgO's was about 3 eV too low, and that of an oxide of Al and Ti 1.5 eV too high. So a change in the barrier for electrons between insulators was no better than predicting none.", "caveats": ["By our own rule, a cell is partly crystallised if its cations' strongest Bragg peak is over half a perfect crystal's. Glassy ones have 0.15 to 0.4 of it, and some lie between.", "The hybrid's gaps of these glasses can miss those of real films by about 2 eV either way. Silica's is 9.9 eV against a measured 8.9 (Afanas'ev and Stesmans, 2000), and MgO's barriers on GaN are 2.3 eV for holes and 0.1 for electrons, against a measured 1.2 and 2.8 (Supardan and colleagues, 2019)."], "quench_ps": 13.8, "partly_crystallised": false, "strongest_bragg_peak_of_the_cations": 0.27, "barriers_ev": {"electrons": -0.106, "holes": 1.771}, "r2scan_gap_at_one_k_point_ev": 1.481, "largest_force_left_ev_angstrom": 0.103, "structure_from_learned_potential": {"lattice_angstrom": [[9.228, 5.328, 0.0], [-9.228, 5.328, 0.0], [0.0, 0.0, 51.34]], "sites_fractional": [["Si", 1.0, 0.5005, 0.5341], ["Si", 0.1657, 0.8351, 0.5355], ["Si", 0.0008, 0.0048, 0.5343], ["Si", 0.167, 0.3396, 0.534], ["Si", 0.3346, 0.668, 0.5336], ["Si", 0.3305, 0.1677, 0.5347], ["Si", 0.5054, 0.5014, 0.5353], ["Si", 0.6669, 0.8349, 0.5349], ["Si", 0.5, 0.0018, 0.5353], ["Si", 0.6661, 0.3316, 0.5248], ["Si", 0.8331, 0.6719, 0.5343], ["Si", 0.8381, 0.17, 0.534], ["C", 0.1655, 0.6681, 0.5221], ["C", 0.3326, 0.0015, 0.5227], ["C", 0.1673, 0.1711, 0.5217], ["C", 0.3376, 0.5018, 0.5221], ["C", 0.5003, 0.8361, 0.5219], ["C", 0.4985, 0.3323, 0.5214], ["C", 0.6668, 0.6683, 0.5216], ["C", 0.8337, 0.0019, 0.5218], ["C", 0.6682, 0.1653, 0.5211], ["C", 0.8334, 0.5021, 0.5216], ["C", 0.0014, 0.8367, 0.5222], ["C", 0.0005, 0.3367, 0.521], ["Si", 0.1668, 0.6671, 0.4851], ["Si", 0.3324, 0.9994, 0.4855], ["Si", 0.1664, 0.1671, 0.485], ["Si", 0.3344, 0.5006, 0.4852], ["Si", 0.4998, 0.8336, 0.4852], ["Si", 0.4984, 0.3332, 0.484], ["Si", 0.6664, 0.6675, 0.4851], ["Si", 0.8336, 0.0001, 0.4851], ["Si", 0.6668, 0.165, 0.4839], ["Si", 0.8344, 0.5014, 0.484], ["Si", 0.0004, 0.8345, 0.4852], ["Si", 0.0006, 0.3339, 0.4847], ["C", 0.1667, 0.5, 0.4726], ["C", 0.3333, 0.8333, 0.4726], ["C", 0.1667, 1.0, 0.4726], ["C", 0.3333, 0.3333, 0.4726], ["C", 0.5, 0.6667, 0.4726], ["C", 0.5, 0.1667, 0.4726], ["C", 0.6667, 0.5, 0.4726], ["C", 0.8333, 0.8333, 0.4726], ["C", 0.6667, 1.0, 0.4726], ["C", 0.8333, 0.3333, 0.4726], ["C", 0.0, 0.6667, 0.4726], ["C", 0.0, 0.1667, 0.4726], ["Si", 0.1667, 0.5, 0.4357], ["Si", 0.3333, 0.8333, 0.4357], ["Si", 0.1667, 1.0, 0.4357], ["Si", 0.3333, 0.3333, 0.4357], ["Si", 0.5, 0.6667, 0.4357], ["Si", 0.5, 0.1667, 0.4357], ["Si", 0.6667, 0.5, 0.4357], ["Si", 0.8333, 0.8333, 0.4357], ["Si", 0.6667, 1.0, 0.4357], ["Si", 0.8333, 0.3333, 0.4357], ["Si", 0.0, 0.6667, 0.4357], ["Si", 0.0, 0.1667, 0.4357], ["C", 0.1667, 0.6667, 0.4234], ["C", 0.3333, 0.0, 0.4234], ["C", 0.1667, 0.1667, 0.4234], ["C", 0.3333, 0.5, 0.4234], ["C", 0.5, 0.8333, 0.4234], ["C", 0.5, 0.3333, 0.4234], ["C", 0.6667, 0.6667, 0.4234], ["C", 0.8333, 0.0, 0.4234], ["C", 0.6667, 0.1667, 0.4234], ["C", 0.8333, 0.5, 0.4234], ["C", 0.0, 0.8333, 0.4234], ["C", 0.0, 0.3333, 0.4234], ["Si", 0.1667, 0.6667, 0.3866], ["Si", 0.3333, 0.0, 0.3866], ["Si", 0.1667, 0.1667, 0.3866], ["Si", 0.3333, 0.5, 0.3866], ["Si", 0.5, 0.8333, 0.3866], ["Si", 0.5, 0.3333, 0.3866], ["Si", 0.6667, 0.6667, 0.3866], ["Si", 0.8333, 0.0, 0.3866], ["Si", 0.6667, 0.1667, 0.3866], ["Si", 0.8333, 0.5, 0.3866], ["Si", 0.0, 0.8333, 0.3866], ["Si", 0.0, 0.3333, 0.3866], ["C", 1.0, 0.5, 0.3745], ["C", 0.1667, 0.8333, 0.3745], ["C", 0.0, 0.0, 0.3745], ["C", 0.1667, 0.3333, 0.3745], ["C", 0.3333, 0.6667, 0.3745], ["C", 0.3333, 0.1667, 0.3745], ["C", 0.5, 0.5, 0.3745], ["C", 0.6667, 0.8333, 0.3745], ["C", 0.5, 1.0, 0.3745], ["C", 0.6667, 0.3333, 0.3745], ["C", 0.8333, 0.6667, 0.3745], ["C", 0.8333, 0.1667, 0.3745], ["Si", 1.0, 0.5, 0.3376], ["Si", 0.1667, 0.8333, 0.3376], ["Si", 0.0, 0.0, 0.3376], ["Si", 0.1667, 0.3333, 0.3376], ["Si", 0.3333, 0.6667, 0.3376], ["Si", 0.3333, 0.1667, 0.3376], ["Si", 0.5, 0.5, 0.3376], ["Si", 0.6667, 0.8333, 0.3376], ["Si", 0.5, 1.0, 0.3376], ["Si", 0.6667, 0.3333, 0.3376], ["Si", 0.8333, 0.6667, 0.3376], ["Si", 0.8333, 0.1667, 0.3376], ["C", 0.1667, 0.6667, 0.3253], ["C", 0.3333, 0.0, 0.3253], ["C", 0.1667, 0.1667, 0.3253], ["C", 0.3333, 0.5, 0.3253], ["C", 0.5, 0.8333, 0.3253], ["C", 0.5, 0.3333, 0.3253], ["C", 0.6667, 0.6667, 0.3253], ["C", 0.8333, 0.0, 0.3253], ["C", 0.6667, 0.1667, 0.3253], ["C", 0.8333, 0.5, 0.3253], ["C", 0.0, 0.8333, 0.3253], ["C", 0.0, 0.3333, 0.3253], ["H", 0.1667, 0.6667, 0.3045], ["H", 0.3333, 0.0, 0.3045], ["H", 0.1667, 0.1667, 0.3045], ["H", 0.3333, 0.5, 0.3045], ["H", 0.5, 0.8333, 0.3045], ["H", 0.5, 0.3333, 0.3045], ["H", 0.6667, 0.6667, 0.3045], ["H", 0.8333, 0.0, 0.3045], ["H", 0.6667, 0.1667, 0.3045], ["H", 0.8333, 0.5, 0.3045], ["H", 0.0, 0.8333, 0.3045], ["H", 0.0, 0.3333, 0.3045], ["Si", 0.0055, 0.5089, 0.9986], ["Si", 0.1731, 0.8353, 0.9996], ["Si", 0.996, 0.999, 0.9996], ["Si", 0.1676, 0.3397, 1.0], ["Si", 0.34, 0.6728, 0.9981], ["Si", 0.3337, 0.1669, 0.9987], ["Si", 0.4977, 0.4987, 0.9983], ["Si", 0.6683, 0.8421, 0.9994], ["Si", 0.5023, 0.0013, 0.9992], ["Si", 0.6635, 0.3339, 0.9996], ["Si", 0.8308, 0.6662, 0.0087], ["Si", 0.8352, 0.1725, 0.9986], ["C", 0.1712, 0.6697, 0.012], ["C", 0.3357, 0.0033, 0.0119], ["C", 0.1656, 0.1672, 0.0111], ["C", 0.3355, 0.5035, 0.0118], ["C", 0.5023, 0.8365, 0.0125], ["C", 0.4975, 0.3337, 0.0119], ["C", 0.6643, 0.6695, 0.0116], ["C", 0.8351, 0.005, 0.0121], ["C", 0.6681, 0.1694, 0.0119], ["C", 0.834, 0.5001, 0.0125], ["C", 0.0011, 0.8341, 0.0121], ["C", 0.0003, 0.3388, 0.0115], ["Si", 0.1683, 0.667, 0.0486], ["Si", 0.3345, 0.0008, 0.0487], ["Si", 0.1667, 0.1672, 0.0485], ["Si", 0.3335, 0.5005, 0.0485], ["Si", 0.5001, 0.834, 0.0488], ["Si", 0.4985, 0.3325, 0.0486], ["Si", 0.6648, 0.667, 0.0496], ["Si", 0.8335, 0.0018, 0.0488], ["Si", 0.6666, 0.1666, 0.0486], ["Si", 0.8337, 0.4989, 0.0498], ["Si", 0.0013, 0.8344, 0.0498], ["Si", 0.0001, 0.3344, 0.0485], ["C", 0.1667, 0.5, 0.0612], ["C", 0.3333, 0.8333, 0.0612], ["C", 0.1667, 1.0, 0.0612], ["C", 0.3333, 0.3333, 0.0612], ["C", 0.5, 0.6667, 0.0612], ["C", 0.5, 0.1667, 0.0612], ["C", 0.6667, 0.5, 0.0612], ["C", 0.8333, 0.8333, 0.0612], ["C", 0.6667, 1.0, 0.0612], ["C", 0.8333, 0.3333, 0.0612], ["C", 0.0, 0.6667, 0.0612], ["C", 0.0, 0.1667, 0.0612], ["Si", 0.1667, 0.5, 0.0981], ["Si", 0.3333, 0.8333, 0.0981], ["Si", 0.1667, 1.0, 0.0981], ["Si", 0.3333, 0.3333, 0.0981], ["Si", 0.5, 0.6667, 0.0981], ["Si", 0.5, 0.1667, 0.0981], ["Si", 0.6667, 0.5, 0.0981], ["Si", 0.8333, 0.8333, 0.0981], ["Si", 0.6667, 1.0, 0.0981], ["Si", 0.8333, 0.3333, 0.0981], ["Si", 0.0, 0.6667, 0.0981], ["Si", 0.0, 0.1667, 0.0981], ["C", 0.1667, 0.6667, 0.1104], ["C", 0.3333, 0.0, 0.1104], ["C", 0.1667, 0.1667, 0.1104], ["C", 0.3333, 0.5, 0.1104], ["C", 0.5, 0.8333, 0.1104], ["C", 0.5, 0.3333, 0.1104], ["C", 0.6667, 0.6667, 0.1104], ["C", 0.8333, 0.0, 0.1104], ["C", 0.6667, 0.1667, 0.1104], ["C", 0.8333, 0.5, 0.1104], ["C", 0.0, 0.8333, 0.1104], ["C", 0.0, 0.3333, 0.1104], ["Si", 0.1667, 0.6667, 0.1471], ["Si", 0.3333, 0.0, 0.1471], ["Si", 0.1667, 0.1667, 0.1471], ["Si", 0.3333, 0.5, 0.1471], ["Si", 0.5, 0.8333, 0.1471], ["Si", 0.5, 0.3333, 0.1471], ["Si", 0.6667, 0.6667, 0.1471], ["Si", 0.8333, 0.0, 0.1471], ["Si", 0.6667, 0.1667, 0.1471], ["Si", 0.8333, 0.5, 0.1471], ["Si", 0.0, 0.8333, 0.1471], ["Si", 0.0, 0.3333, 0.1471], ["C", 1.0, 0.5, 0.1593], ["C", 0.1667, 0.8333, 0.1593], ["C", 0.0, 0.0, 0.1593], ["C", 0.1667, 0.3333, 0.1593], ["C", 0.3333, 0.6667, 0.1593], ["C", 0.3333, 0.1667, 0.1593], ["C", 0.5, 0.5, 0.1593], ["C", 0.6667, 0.8333, 0.1593], ["C", 0.5, 1.0, 0.1593], ["C", 0.6667, 0.3333, 0.1593], ["C", 0.8333, 0.6667, 0.1593], ["C", 0.8333, 0.1667, 0.1593], ["Si", 1.0, 0.5, 0.1962], ["Si", 0.1667, 0.8333, 0.1962], ["Si", 0.0, 0.0, 0.1962], ["Si", 0.1667, 0.3333, 0.1962], ["Si", 0.3333, 0.6667, 0.1962], ["Si", 0.3333, 0.1667, 0.1962], ["Si", 0.5, 0.5, 0.1962], ["Si", 0.6667, 0.8333, 0.1962], ["Si", 0.5, 1.0, 0.1962], ["Si", 0.6667, 0.3333, 0.1962], ["Si", 0.8333, 0.6667, 0.1962], ["Si", 0.8333, 0.1667, 0.1962], ["C", 0.1667, 0.6667, 0.2085], ["C", 0.3333, 0.0, 0.2085], ["C", 0.1667, 0.1667, 0.2085], ["C", 0.3333, 0.5, 0.2085], ["C", 0.5, 0.8333, 0.2085], ["C", 0.5, 0.3333, 0.2085], ["C", 0.6667, 0.6667, 0.2085], ["C", 0.8333, 0.0, 0.2085], ["C", 0.6667, 0.1667, 0.2085], ["C", 0.8333, 0.5, 0.2085], ["C", 0.0, 0.8333, 0.2085], ["C", 0.0, 0.3333, 0.2085], ["H", 0.1667, 0.6667, 0.2293], ["H", 0.3333, 0.0, 0.2293], ["H", 0.1667, 0.1667, 0.2293], ["H", 0.3333, 0.5, 0.2293], ["H", 0.5, 0.8333, 0.2293], ["H", 0.5, 0.3333, 0.2293], ["H", 0.6667, 0.6667, 0.2293], ["H", 0.8333, 0.0, 0.2293], ["H", 0.6667, 0.1667, 0.2293], ["H", 0.8333, 0.5, 0.2293], ["H", 0.0, 0.8333, 0.2293], ["H", 0.0, 0.3333, 0.2293], ["O", 0.9772, 0.1521, 0.8604], ["O", 0.5489, 0.4175, 0.6734], ["Sr", 0.7666, 0.1613, 0.8829], ["O", 0.0713, 0.2644, 0.6155], ["Sr", 0.1851, 0.3788, 0.8798], ["O", 0.3962, 0.5695, 0.9039], ["Sc", 0.1627, 0.2807, 0.7078], ["Sr", 0.9735, 0.9101, 0.8194], ["Sr", 0.3263, 0.9617, 0.9349], ["O", 0.1459, 0.3192, 0.6697], ["Sr", 0.8042, 0.445, 0.8156], ["Sc", 0.9629, 0.3342, 0.5933], ["O", 0.8192, 0.3824, 0.7672], ["O", 0.6655, 0.8339, 0.5661], ["O", 0.6129, 0.141, 0.9203], ["Sr", 0.9906, 0.0677, 0.6478], ["Sr", 0.1167, 0.5724, 0.7065], ["O", 0.9972, 0.2729, 0.7252], ["O", 0.3567, 0.5083, 0.8422], ["Sr", 0.4546, 0.6084, 0.6815], ["O", 0.3262, 0.1641, 0.966], ["Sr", 0.5876, 0.6859, 0.9341], ["O", 0.9314, 0.6931, 0.7924], ["O", 0.9897, 0.1423, 0.7994], ["O", 0.519, 0.4886, 0.5664], ["O", 0.0404, 0.6996, 0.7372], ["Sc", 0.1479, 0.1668, 0.9511], ["O", 0.0089, 0.017, 0.5661], ["O", 0.1737, 0.0783, 0.617], ["O", 0.1984, 0.6196, 0.6617], ["Sc", 0.2677, 0.5779, 0.8161], ["Sr", 0.4904, 0.0599, 0.8105], ["O", 0.7337, 0.6959, 0.6929], ["O", 0.6762, 0.8562, 0.9681], ["Sr", 0.1992, 0.8353, 0.7796], ["O", 0.8283, 0.5788, 0.6221], ["O", 0.7335, 0.1959, 0.835], ["O", 0.0775, 0.8091, 0.65], ["O", 0.156, 0.3456, 0.5656], ["Sc", 0.2871, 0.856, 0.6565], ["O", 0.9909, 0.4991, 0.566], ["O", 0.7442, 0.5593, 0.9195], ["O", 0.0425, 0.4394, 0.8191], ["O", 0.3761, 0.2814, 0.7502], ["O", 0.3277, 0.1789, 0.5663], ["Sc", 0.9888, 0.5973, 0.6452], ["Sc", 0.6988, 0.4889, 0.7017], ["O", 0.5533, 0.3247, 0.7997], ["Sr", 0.2981, 0.2672, 0.8024], ["O", 0.8383, 0.7631, 0.8591], ["Sc", 0.1607, 0.1856, 0.5867], ["Sr", 0.963, 0.9727, 0.8925], ["Sr", 0.3807, 0.0949, 0.7161], ["O", 0.2299, 0.0189, 0.8091], ["O", 0.1659, 0.8315, 0.5678], ["Sr", 0.5664, 0.6612, 0.8676], ["Sr", 0.3298, 0.2371, 0.6542], ["O", 0.8809, 0.5236, 0.6793], ["Sr", 0.9511, 0.8308, 0.5992], ["Sc", 0.8708, 0.5894, 0.759], ["O", 0.4307, 0.0736, 0.6487], ["Sr", 0.6842, 0.0087, 0.5978], ["O", 0.3515, 0.6798, 0.9669], ["Sc", 0.9332, 0.2237, 0.8284], ["Sc", 0.5655, 0.3025, 0.7622], ["O", 0.1707, 0.1986, 0.9146], ["Sr", 0.9404, 0.74, 0.9495], ["Sr", 0.0182, 0.8289, 0.6979], ["O", 0.6411, 0.2662, 0.7072], ["O", 0.3038, 0.4979, 0.7157], ["Sr", 0.495, 0.648, 0.5944], ["O", 0.7794, 0.8794, 0.6258], ["O", 0.3469, 0.7856, 0.808], ["O", 0.1641, 0.3402, 0.968], ["O", 0.074, 0.5219, 0.6154], ["O", 0.8409, 0.1812, 0.5653], ["O", 0.0798, 0.8363, 0.9119], ["Sr", 0.7227, 0.4354, 0.5854], ["O", 0.2857, 0.4853, 0.7841], ["O", 0.5056, 0.9973, 0.9678], ["Sr", 0.198, 0.5225, 0.9364], ["O", 0.5148, 0.0212, 0.5663], ["O", 0.5048, 0.5026, 0.9671], ["O", 0.1701, 0.8381, 0.9686], ["O", 0.2729, 0.8567, 0.6948], ["Sr", 0.9291, 0.6311, 0.886], ["Sr", 0.8313, 0.3674, 0.9368], ["O", 0.7754, 0.2629, 0.6133], ["O", 0.9918, 0.9848, 0.9677], ["Sr", 0.6724, 0.2692, 0.6582], ["O", 0.6651, 0.3457, 0.9687], ["O", 0.3285, 0.8039, 0.6152], ["O", 0.0039, 0.5243, 0.9673], ["O", 0.5111, 0.0926, 0.7594], ["O", 0.835, 0.6638, 0.5653], ["O", 0.4005, 0.5191, 0.636], ["Sr", 0.5189, 0.348, 0.935], ["Sc", 0.1896, 0.6796, 0.5884], ["O", 0.7315, 0.9441, 0.912], ["Sr", 0.4574, 0.5355, 0.7513], ["Sr", 0.0416, 0.3463, 0.7712], ["Sr", 0.3639, 0.0327, 0.5996], ["O", 0.3288, 0.6627, 0.5654], ["O", 0.6763, 0.5159, 0.7419], ["Sr", 0.7435, 0.1747, 0.7357], ["Sr", 0.6974, 0.6502, 0.6474], ["Sc", 0.6746, 0.0213, 0.9441], ["Sc", 0.1909, 0.4562, 0.6398], ["O", 0.8332, 0.1741, 0.9666], ["O", 0.1657, 0.0997, 0.6949], ["O", 0.984, 0.4199, 0.898]]}, "structure_after_r2scan": {"lattice_angstrom": [[9.228, 5.328, 0.0], [-9.228, 5.328, 0.0], [0.0, 0.0, 51.34]], "sites_fractional": [["Si", 0.9991, 0.4967, 0.5339], ["Si", 0.1653, 0.8316, 0.5355], ["Si", 0.9994, 0.0007, 0.5344], ["Si", 0.166, 0.3355, 0.5341], ["Si", 0.3349, 0.6647, 0.5335], ["Si", 0.3311, 0.1645, 0.5348], ["Si", 0.5042, 0.4987, 0.5352], ["Si", 0.6663, 0.8313, 0.5348], ["Si", 0.5, 0.9993, 0.5351], ["Si", 0.6652, 0.3294, 0.5246], ["Si", 0.8313, 0.6676, 0.5342], ["Si", 0.8366, 0.1668, 0.5336], ["C", 0.1656, 0.6654, 0.5222], ["C", 0.3322, 0.9985, 0.5227], ["C", 0.1669, 0.1677, 0.522], ["C", 0.3361, 0.4985, 0.5221], ["C", 0.5, 0.8335, 0.522], ["C", 0.4978, 0.33, 0.5213], ["C", 0.666, 0.6655, 0.5215], ["C", 0.8329, 0.9989, 0.5218], ["C", 0.6673, 0.1634, 0.521], ["C", 0.8331, 0.4993, 0.5213], ["C", 0.0005, 0.8333, 0.5224], ["C", 0.0002, 0.3336, 0.521], ["Si", 0.1668, 0.6666, 0.4852], ["Si", 0.3322, 0.9987, 0.4855], ["Si", 0.1663, 0.1664, 0.4852], ["Si", 0.3343, 0.5001, 0.4852], ["Si", 0.4997, 0.8331, 0.4853], ["Si", 0.4983, 0.3328, 0.484], ["Si", 0.6662, 0.6671, 0.4851], ["Si", 0.8336, 0.9996, 0.4852], ["Si", 0.6666, 0.1648, 0.4838], ["Si", 0.8342, 0.5008, 0.4839], ["Si", 0.0002, 0.834, 0.4854], ["Si", 0.0007, 0.3334, 0.4847], ["C", 0.1667, 0.5, 0.4726], ["C", 0.3333, 0.8333, 0.4726], ["C", 0.1667, 1.0, 0.4726], ["C", 0.3333, 0.3333, 0.4726], ["C", 0.5, 0.6667, 0.4726], ["C", 0.5, 0.1667, 0.4726], ["C", 0.6667, 0.5, 0.4726], ["C", 0.8333, 0.8333, 0.4726], ["C", 0.6667, 1.0, 0.4726], ["C", 0.8333, 0.3333, 0.4726], ["C", 0.0, 0.6667, 0.4726], ["C", 0.0, 0.1667, 0.4726], ["Si", 0.1667, 0.5, 0.4357], ["Si", 0.3333, 0.8333, 0.4357], ["Si", 0.1667, 1.0, 0.4357], ["Si", 0.3333, 0.3333, 0.4357], ["Si", 0.5, 0.6667, 0.4357], ["Si", 0.5, 0.1667, 0.4357], ["Si", 0.6667, 0.5, 0.4357], ["Si", 0.8333, 0.8333, 0.4357], ["Si", 0.6667, 1.0, 0.4357], ["Si", 0.8333, 0.3333, 0.4357], ["Si", 0.0, 0.6667, 0.4357], ["Si", 0.0, 0.1667, 0.4357], ["C", 0.1667, 0.6667, 0.4234], ["C", 0.3333, 0.0, 0.4234], ["C", 0.1667, 0.1667, 0.4234], ["C", 0.3333, 0.5, 0.4234], ["C", 0.5, 0.8333, 0.4234], ["C", 0.5, 0.3333, 0.4234], ["C", 0.6667, 0.6667, 0.4234], ["C", 0.8333, 0.0, 0.4234], ["C", 0.6667, 0.1667, 0.4234], ["C", 0.8333, 0.5, 0.4234], ["C", 0.0, 0.8333, 0.4234], ["C", 0.0, 0.3333, 0.4234], ["Si", 0.1667, 0.6667, 0.3866], ["Si", 0.3333, 0.0, 0.3866], ["Si", 0.1667, 0.1667, 0.3866], ["Si", 0.3333, 0.5, 0.3866], ["Si", 0.5, 0.8333, 0.3866], ["Si", 0.5, 0.3333, 0.3866], ["Si", 0.6667, 0.6667, 0.3866], ["Si", 0.8333, 0.0, 0.3866], ["Si", 0.6667, 0.1667, 0.3866], ["Si", 0.8333, 0.5, 0.3866], ["Si", 0.0, 0.8333, 0.3866], ["Si", 0.0, 0.3333, 0.3866], ["C", 1.0, 0.5, 0.3745], ["C", 0.1667, 0.8333, 0.3745], ["C", 0.0, 0.0, 0.3745], ["C", 0.1667, 0.3333, 0.3745], ["C", 0.3333, 0.6667, 0.3745], ["C", 0.3333, 0.1667, 0.3745], ["C", 0.5, 0.5, 0.3745], ["C", 0.6667, 0.8333, 0.3745], ["C", 0.5, 1.0, 0.3745], ["C", 0.6667, 0.3333, 0.3745], ["C", 0.8333, 0.6667, 0.3745], ["C", 0.8333, 0.1667, 0.3745], ["Si", 1.0, 0.5, 0.3376], ["Si", 0.1667, 0.8333, 0.3376], ["Si", 0.0, 0.0, 0.3376], ["Si", 0.1667, 0.3333, 0.3376], ["Si", 0.3333, 0.6667, 0.3376], ["Si", 0.3333, 0.1667, 0.3376], ["Si", 0.5, 0.5, 0.3376], ["Si", 0.6667, 0.8333, 0.3376], ["Si", 0.5, 1.0, 0.3376], ["Si", 0.6667, 0.3333, 0.3376], ["Si", 0.8333, 0.6667, 0.3376], ["Si", 0.8333, 0.1667, 0.3376], ["C", 0.1667, 0.6667, 0.3253], ["C", 0.3333, 0.0, 0.3253], ["C", 0.1667, 0.1667, 0.3253], ["C", 0.3333, 0.5, 0.3253], ["C", 0.5, 0.8333, 0.3253], ["C", 0.5, 0.3333, 0.3253], ["C", 0.6667, 0.6667, 0.3253], ["C", 0.8333, 0.0, 0.3253], ["C", 0.6667, 0.1667, 0.3253], ["C", 0.8333, 0.5, 0.3253], ["C", 0.0, 0.8333, 0.3253], ["C", 0.0, 0.3333, 0.3253], ["H", 0.1667, 0.6667, 0.3045], ["H", 0.3333, 0.0, 0.3045], ["H", 0.1667, 0.1667, 0.3045], ["H", 0.3333, 0.5, 0.3045], ["H", 0.5, 0.8333, 0.3045], ["H", 0.5, 0.3333, 0.3045], ["H", 0.6667, 0.6667, 0.3045], ["H", 0.8333, 0.0, 0.3045], ["H", 0.6667, 0.1667, 0.3045], ["H", 0.8333, 0.5, 0.3045], ["H", 0.0, 0.8333, 0.3045], ["H", 0.0, 0.3333, 0.3045], ["Si", 0.0031, 0.5048, 0.9985], ["Si", 0.1714, 0.833, 0.9998], ["Si", 0.9932, 0.9938, 0.0], ["Si", 0.1666, 0.3356, 0.9995], ["Si", 0.338, 0.6693, 0.9979], ["Si", 0.3334, 0.1647, 0.9994], ["Si", 0.4984, 0.4971, 0.9992], ["Si", 0.6669, 0.8387, 0.0003], ["Si", 0.501, 0.9985, 0.9993], ["Si", 0.6615, 0.3319, 0.9992], ["Si", 0.8304, 0.6647, 0.0089], ["Si", 0.8338, 0.1694, 0.9989], ["C", 0.1694, 0.6668, 0.0117], ["C", 0.3347, 0.0005, 0.012], ["C", 0.164, 0.1642, 0.0111], ["C", 0.3337, 0.5003, 0.0116], ["C", 0.4999, 0.8333, 0.0126], ["C", 0.4972, 0.3316, 0.0123], ["C", 0.6644, 0.6678, 0.0123], ["C", 0.8339, 0.0028, 0.0124], ["C", 0.667, 0.1677, 0.0117], ["C", 0.8325, 0.4981, 0.0122], ["C", 0.0004, 0.8317, 0.0127], ["C", 0.0001, 0.3362, 0.0113], ["Si", 0.1681, 0.6664, 0.0484], ["Si", 0.3345, 0.0002, 0.0486], ["Si", 0.1661, 0.1666, 0.0484], ["Si", 0.3329, 0.4998, 0.0483], ["Si", 0.4996, 0.8335, 0.0488], ["Si", 0.4985, 0.332, 0.0487], ["Si", 0.665, 0.6668, 0.0498], ["Si", 0.8334, 0.0015, 0.0489], ["Si", 0.6662, 0.1663, 0.0484], ["Si", 0.8334, 0.4985, 0.0496], ["Si", 0.001, 0.8338, 0.0499], ["Si", 0.0003, 0.3341, 0.0483], ["C", 0.1667, 0.5, 0.0612], ["C", 0.3333, 0.8333, 0.0612], ["C", 0.1667, 1.0, 0.0612], ["C", 0.3333, 0.3333, 0.0612], ["C", 0.5, 0.6667, 0.0612], ["C", 0.5, 0.1667, 0.0612], ["C", 0.6667, 0.5, 0.0612], ["C", 0.8333, 0.8333, 0.0612], ["C", 0.6667, 1.0, 0.0612], ["C", 0.8333, 0.3333, 0.0612], ["C", 0.0, 0.6667, 0.0612], ["C", 0.0, 0.1667, 0.0612], ["Si", 0.1667, 0.5, 0.0981], ["Si", 0.3333, 0.8333, 0.0981], ["Si", 0.1667, 1.0, 0.0981], ["Si", 0.3333, 0.3333, 0.0981], ["Si", 0.5, 0.6667, 0.0981], ["Si", 0.5, 0.1667, 0.0981], ["Si", 0.6667, 0.5, 0.0981], ["Si", 0.8333, 0.8333, 0.0981], ["Si", 0.6667, 1.0, 0.0981], ["Si", 0.8333, 0.3333, 0.0981], ["Si", 0.0, 0.6667, 0.0981], ["Si", 0.0, 0.1667, 0.0981], ["C", 0.1667, 0.6667, 0.1104], ["C", 0.3333, 0.0, 0.1104], ["C", 0.1667, 0.1667, 0.1104], ["C", 0.3333, 0.5, 0.1104], ["C", 0.5, 0.8333, 0.1104], ["C", 0.5, 0.3333, 0.1104], ["C", 0.6667, 0.6667, 0.1104], ["C", 0.8333, 0.0, 0.1104], ["C", 0.6667, 0.1667, 0.1104], ["C", 0.8333, 0.5, 0.1104], ["C", 0.0, 0.8333, 0.1104], ["C", 0.0, 0.3333, 0.1104], ["Si", 0.1667, 0.6667, 0.1471], ["Si", 0.3333, 0.0, 0.1471], ["Si", 0.1667, 0.1667, 0.1471], ["Si", 0.3333, 0.5, 0.1471], ["Si", 0.5, 0.8333, 0.1471], ["Si", 0.5, 0.3333, 0.1471], ["Si", 0.6667, 0.6667, 0.1471], ["Si", 0.8333, 0.0, 0.1471], ["Si", 0.6667, 0.1667, 0.1471], ["Si", 0.8333, 0.5, 0.1471], ["Si", 0.0, 0.8333, 0.1471], ["Si", 0.0, 0.3333, 0.1471], ["C", 1.0, 0.5, 0.1593], ["C", 0.1667, 0.8333, 0.1593], ["C", 0.0, 0.0, 0.1593], ["C", 0.1667, 0.3333, 0.1593], ["C", 0.3333, 0.6667, 0.1593], ["C", 0.3333, 0.1667, 0.1593], ["C", 0.5, 0.5, 0.1593], ["C", 0.6667, 0.8333, 0.1593], ["C", 0.5, 1.0, 0.1593], ["C", 0.6667, 0.3333, 0.1593], ["C", 0.8333, 0.6667, 0.1593], ["C", 0.8333, 0.1667, 0.1593], ["Si", 1.0, 0.5, 0.1962], ["Si", 0.1667, 0.8333, 0.1962], ["Si", 0.0, 0.0, 0.1962], ["Si", 0.1667, 0.3333, 0.1962], ["Si", 0.3333, 0.6667, 0.1962], ["Si", 0.3333, 0.1667, 0.1962], ["Si", 0.5, 0.5, 0.1962], ["Si", 0.6667, 0.8333, 0.1962], ["Si", 0.5, 1.0, 0.1962], ["Si", 0.6667, 0.3333, 0.1962], ["Si", 0.8333, 0.6667, 0.1962], ["Si", 0.8333, 0.1667, 0.1962], ["C", 0.1667, 0.6667, 0.2085], ["C", 0.3333, 0.0, 0.2085], ["C", 0.1667, 0.1667, 0.2085], ["C", 0.3333, 0.5, 0.2085], ["C", 0.5, 0.8333, 0.2085], ["C", 0.5, 0.3333, 0.2085], ["C", 0.6667, 0.6667, 0.2085], ["C", 0.8333, 0.0, 0.2085], ["C", 0.6667, 0.1667, 0.2085], ["C", 0.8333, 0.5, 0.2085], ["C", 0.0, 0.8333, 0.2085], ["C", 0.0, 0.3333, 0.2085], ["H", 0.1667, 0.6667, 0.2293], ["H", 0.3333, 0.0, 0.2293], ["H", 0.1667, 0.1667, 0.2293], ["H", 0.3333, 0.5, 0.2293], ["H", 0.5, 0.8333, 0.2293], ["H", 0.5, 0.3333, 0.2293], ["H", 0.6667, 0.6667, 0.2293], ["H", 0.8333, 0.0, 0.2293], ["H", 0.6667, 0.1667, 0.2293], ["H", 0.8333, 0.5, 0.2293], ["H", 0.0, 0.8333, 0.2293], ["H", 0.0, 0.3333, 0.2293], ["O", 0.981, 0.1072, 0.8642], ["O", 0.5449, 0.3808, 0.6744], ["Sr", 0.7696, 0.1206, 0.884], ["O", 0.0684, 0.2474, 0.6151], ["Sr", 0.1873, 0.3287, 0.8826], ["O", 0.3992, 0.4988, 0.9079], ["Sc", 0.1532, 0.2345, 0.7067], ["Sr", 0.9741, 0.831, 0.8186], ["Sr", 0.3218, 0.9619, 0.935], ["O", 0.148, 0.2974, 0.6696], ["Sr", 0.8077, 0.367, 0.8148], ["Sc", 0.9659, 0.3239, 0.5924], ["O", 0.8183, 0.3142, 0.766], ["O", 0.6649, 0.8271, 0.566], ["O", 0.615, 0.117, 0.9193], ["Sr", 0.9843, 0.0534, 0.6465], ["Sr", 0.1228, 0.544, 0.7046], ["O", 0.9823, 0.1847, 0.7264], ["O", 0.3618, 0.4564, 0.846], ["Sr", 0.4502, 0.5529, 0.6836], ["O", 0.3257, 0.1608, 0.967], ["Sr", 0.5688, 0.6797, 0.936], ["O", 0.9319, 0.6152, 0.7929], ["O", 0.9978, 0.0666, 0.8016], ["O", 0.5155, 0.4832, 0.5663], ["O", 0.0299, 0.644, 0.7362], ["Sc", 0.1443, 0.1495, 0.952], ["O", 0.0064, 0.0093, 0.5663], ["O", 0.1684, 0.0599, 0.6165], ["O", 0.194, 0.5929, 0.6605], ["Sc", 0.2701, 0.5039, 0.817], ["Sr", 0.4937, 0.982, 0.8093], ["O", 0.7269, 0.6545, 0.695], ["O", 0.674, 0.8493, 0.9691], ["Sr", 0.1992, 0.7592, 0.778], ["O", 0.8279, 0.5639, 0.621], ["O", 0.7365, 0.1215, 0.834], ["O", 0.0737, 0.7801, 0.6503], ["O", 0.1529, 0.336, 0.5659], ["Sc", 0.2822, 0.8246, 0.6556], ["O", 0.9896, 0.4927, 0.5659], ["O", 0.7373, 0.5376, 0.9155], ["O", 0.0434, 0.3637, 0.8193], ["O", 0.379, 0.2166, 0.752], ["O", 0.3301, 0.1723, 0.5666], ["Sc", 0.984, 0.5689, 0.6438], ["Sc", 0.7001, 0.4492, 0.702], ["O", 0.555, 0.2452, 0.8003], ["Sr", 0.2939, 0.1809, 0.8002], ["O", 0.8462, 0.7152, 0.8591], ["Sc", 0.1621, 0.1752, 0.5863], ["Sr", 0.9589, 0.924, 0.894], ["Sr", 0.3822, 0.0553, 0.7149], ["O", 0.2314, 0.9365, 0.8079], ["O", 0.1651, 0.8245, 0.5679], ["Sr", 0.5794, 0.5823, 0.8718], ["Sr", 0.3246, 0.2018, 0.6543], ["O", 0.8779, 0.49, 0.6781], ["Sr", 0.9478, 0.8168, 0.5986], ["Sc", 0.8679, 0.5224, 0.7588], ["O", 0.4268, 0.0445, 0.6486], ["Sr", 0.6846, 0.0008, 0.5969], ["O", 0.3489, 0.6726, 0.9664], ["Sc", 0.9368, 0.1506, 0.8298], ["Sc", 0.5706, 0.2369, 0.7626], ["O", 0.1827, 0.1434, 0.9159], ["Sr", 0.9344, 0.7122, 0.9498], ["Sr", 0.0154, 0.7937, 0.6981], ["O", 0.6447, 0.2243, 0.7062], ["O", 0.2929, 0.4442, 0.718], ["Sr", 0.4968, 0.6425, 0.5951], ["O", 0.7717, 0.8585, 0.6265], ["O", 0.3466, 0.7067, 0.8055], ["O", 0.1627, 0.3303, 0.9673], ["O", 0.0806, 0.5068, 0.6144], ["O", 0.8366, 0.1754, 0.5649], ["O", 0.0814, 0.7894, 0.9126], ["Sr", 0.7199, 0.4223, 0.5844], ["O", 0.2819, 0.3998, 0.7861], ["O", 0.5046, 0.9931, 0.9678], ["Sr", 0.184, 0.5118, 0.937], ["O", 0.5163, 0.0181, 0.5662], ["O", 0.5113, 0.5045, 0.9681], ["O", 0.1649, 0.835, 0.9687], ["O", 0.268, 0.8182, 0.6947], ["Sr", 0.9399, 0.5924, 0.8857], ["Sr", 0.8144, 0.3476, 0.9363], ["O", 0.7805, 0.2529, 0.6138], ["O", 0.9868, 0.9722, 0.9682], ["Sr", 0.6703, 0.2356, 0.6578], ["O", 0.6607, 0.3447, 0.9683], ["O", 0.3259, 0.7861, 0.6147], ["O", 0.996, 0.5143, 0.9669], ["O", 0.5141, 0.0281, 0.7578], ["O", 0.8303, 0.653, 0.5651], ["O", 0.4049, 0.4975, 0.6362], ["Sr", 0.4994, 0.3489, 0.9344], ["Sc", 0.1867, 0.6669, 0.5874], ["O", 0.7351, 0.9222, 0.9141], ["Sr", 0.451, 0.4679, 0.7529], ["Sr", 0.0378, 0.2658, 0.7719], ["Sr", 0.359, 0.0153, 0.5992], ["O", 0.331, 0.6567, 0.5653], ["O", 0.6732, 0.456, 0.7429], ["Sr", 0.7356, 0.1099, 0.7324], ["Sr", 0.6987, 0.6278, 0.6483], ["Sc", 0.6742, 0.0096, 0.9454], ["Sc", 0.1948, 0.4354, 0.6389], ["O", 0.8314, 0.1686, 0.9667], ["O", 0.1705, 0.0661, 0.6933], ["O", 0.988, 0.385, 0.9001]]}, "definitions": "The barrier for holes is the channel's valence edge less the insulator's, and that for electrons is the insulator's conduction edge less the channel's. By our own rule, the glass's valence edge passes over one filled level for every 20 anions, which in oxides usually puts it 0.2 to 0.7 eV under the highest, and with nitrogen can put it further. Its conduction edge passes over up to as many empty levels that are spread over fewer than ten atoms.", "run_times": ["r²SCAN and HSE06 on the channel's crystal (8 atoms): 8 s on 16 vCPUs (Intel Xeon).", "melt, quench and vibrations of the glass with PET-MAD, 6 runs (101 atoms): 1,729 to 1,789 s each on 4 vCPUs (AMD EPYC).", "r²SCAN relaxation of the glass in the DFT code, 6 runs (101 atoms): 144 to 519 s each on 16 vCPUs (AMD EPYC, Intel Xeon).", "levels of the glass in the DFT code, once with HSE06 and twice with dielectric-dependent PBE0, 6 runs (101 atoms): 299 to 810 s each on 16 vCPUs (AMD EPYC, Intel Xeon).", "melt and quench of the insulator on the channel with PET-MAD, 10 runs (279 atoms): 1,372 to 1,769 s each on 16 vCPUs (AMD EPYC).", "r²SCAN relaxation of the stack in the DFT code, 10 runs (375 atoms): 233 to 799 s each on 16 vCPUs (Intel Xeon)."]}